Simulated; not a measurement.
{"property": "how strain changes a point defect's energies", "host": "bcc Nb", "formula": "Nb", "defect": "In on a site of Nb", "symbol": "In_Nb", "method": "Plane-wave PAW DFT, in a supercell of 128 sites with 6×6×6 k-points, Methfessel–Paxton smearing of 0.2 eV and the defect's own symmetry, at 0 K and without vibrations, dispersion or spin–orbit coupling. It started on that site and was rattled and relaxed, and no other site was searched. PBEsol relaxed the atoms to 0.005 eV/Å without strain, and to 0.01 at each strain of the series. r²SCAN and RPBE each moved the atoms again, without strain. Each method has its own lattice and elastic constants, and its cutoff's middle is 390 eV in PBEsol, 450 eV in r²SCAN and 390 eV in RPBE. Each relaxed cell was searched for lower electronic states of that symmetry. A strained one starts from the unstrained structure and magnetic order, so another form may come lower under strain. Dipoles come from the stress less the perfect supercell's, averaged over the defect's own symmetry.", "known_error": "On about 4×4×4 k-points the main method (PBEsol, or RPBE in Fe, Co and Ni) missed 63 measured volumes of solutes and vacancies in elemental metals by just over 25% of their mean size on average, with every clear sign right, which narrowly fails a mark that was set beforehand. It was worst in iron and for both vacancies that were checked, whose contractions came out about twice the measured ones. No compound was checked. The series' departures from straight lines depend on the k-mesh, and are unsure.", "definitions": "Strain and stress are positive in tension. The conventional cell's a lies along x and its b in the plane of x and y, and tensors are listed as xx, yy, zz, yz, xz and xy. The elastic dipole is minus the formation energy's slope in the strain, with the atoms' chemical potentials fixed. The relaxation volume is that energy's slope in the pressure, where 1 Å³ is 6.24 meV/GPa. It's the crystal's change of volume at a fixed number of sites. An atom's listed neighbours are only its nearest, and may leave out bonds that are over about a tenth longer. Under biaxial strain the crystal is a film on the named plane with a free face, and under uniaxial stress a bar along the named direction with free sides, both by linear elasticity.", "notes": ["PBEsol's C44 for niobium is about half the measured one."], "host_crystal": {"space_group": "Im-3m", "a_b_c_Å": {"PBEsol": [3.271, 3.271, 3.271], "r²SCAN": [3.303, 3.303, 3.303], "RPBE": [3.329, 3.329, 3.329]}, "volume_per_atom_Å3": {"PBEsol": 17.51, "r²SCAN": 18.02, "RPBE": 18.45}, "bulk_modulus_GPa": {"PBEsol": 182, "r²SCAN": 175, "RPBE": 163}, "elastic_constants_in_PBEsol_GPa": {"C11": 265, "C12": 141, "C44": 15}}, "structure_in_PBEsol": {"point_group_within_0.04_Å": "m-3m", "in_words": "One In has 8 Nb at 2.92 Å and 6 Nb at 3.25 Å, and lies on a site of Nb, which in the perfect crystal has 8 neighbours at a mean 2.83 Å.", "nearest_atoms_Å": ["In 0.00 0.00 0.00", "Nb 1.69 1.69 -1.69", "Nb -1.69 -1.69 -1.69", "Nb -1.69 -1.69 1.69", "Nb -1.69 1.69 -1.69", "Nb 1.69 1.69 1.69", "Nb 1.69 -1.69 -1.69", "Nb 1.69 -1.69 1.69", "Nb -1.69 1.69 1.69", "Nb 3.25 0.00 0.00", "Nb -3.25 0.00 0.00", "Nb 0.00 3.25 0.00", "Nb 0.00 0.00 3.25", "Nb 0.00 -3.25 0.00", "Nb 0.00 0.00 -3.25"]}, "Bader_charges_and_volumes_in_PBEsol": "In -0.62 e and 20.3 Å³", "elastic_dipole_eV": {"PBEsol": [3.3, 3.3, 3.3, 0.0, 0.0, 0.0], "r²SCAN": [3.4, 3.4, 3.4, 0.0, 0.0, 0.0], "RPBE": [3.6, 3.6, 3.6, 0.0, 0.0, 0.0]}, "relaxation_volume_Å3": {"PBEsol": 2.9, "r²SCAN": 3.1, "RPBE": 3.6}, "slopes_of_the_formation_energy": {"meV_per_%_of_biaxial_strain": {"(1 1 0)": {"PBEsol": -16, "r²SCAN": -16, "RPBE": -19}}, "meV_per_%_of_strain_under_uniaxial_stress": {"[1 0 0]": {"PBEsol": -10, "r²SCAN": -10, "RPBE": -11}}}, "agreement_of_the_methods": "Each of the defect's volumes and slopes has 3 methods. Of the 3 that aren't close to zero, they agree on every sign, and their range is a median 17% of the largest size. With PBEsol on 8×8×8 k-points, the relaxation volume of the defect is 2.9 Å³ against 2.9, which differs by 0% of the host's volume per atom. Its dipole's components change by up to 0.1 eV and its principal values by 0.1, of at most 3.3.", "series_in_PBEsol": {"hydrostatic_pressure": {"volume_change_%": [-1.5, 0.0, 1.5], "pressure_GPa": [2.82, 0.0, -2.65], "defect": {"change_in_formation_energy_meV": [49, 0, -50], "mean_distance_from_In_to_its_14_nearest_Nb_Å": [3.044, 3.064, 3.084]}}, "biaxial_strain_on_(1 1 0)": {"strain_%": [-2.0, -1.0, 0.0, 1.0, 2.0], "stress_GPa": [-2.98, -1.47, 0.0, 1.09, 1.8], "volume_change_per_unit_strain": 0.49, "defect": {"change_in_formation_energy_meV": [52, 18, 0, -14, 5], "mean_distance_from_In_to_its_14_nearest_Nb_Å": [3.049, 3.057, 3.064, 3.069, 3.074]}}, "uniaxial_stress_along_[1 0 0]": {"strain_%": [-1.0, 0.0, 1.0], "stress_GPa": [-1.64, 0.0, 1.69], "volume_change_per_unit_strain": 0.3, "defect": {"change_in_formation_energy_meV": [9, 0, -11], "mean_distance_from_In_to_its_14_nearest_Nb_Å": [3.06, 3.064, 3.068]}}}, "run_times": ["PBEsol relaxation, in the DFT code (128 atoms): 78 s on 32 vCPUs (AMD EPYC).", "PBEsol relaxation and search for lower states of the perfect supercell, in the DFT code, 2 runs (128 atoms): 96 to 152 s each on 32 vCPUs (AMD EPYC).", "PBEsol relaxation and search for lower states, in the DFT code, 2 runs (128 atoms): 321 to 444 s each on 32 vCPUs (AMD EPYC, Intel Xeon).", "PBEsol relaxations and searches for lower states under strain of the perfect supercell, in the DFT code, 3 runs (128 atoms): 195 to 1,196 s each on 32 vCPUs (AMD EPYC).", "PBEsol relaxations and searches for lower states under strain, in the DFT code, 3 runs (128 atoms): 616 to 3,997 s each on 32 vCPUs (AMD EPYC, Intel Xeon).", "r²SCAN relaxation and search for lower states of the perfect supercell, in the DFT code (128 atoms): 121 s on 32 vCPUs (AMD EPYC).", "r²SCAN relaxation and search for lower states, in the DFT code (128 atoms): 589 s on 32 vCPUs (AMD EPYC).", "RPBE relaxation and search for lower states of the perfect supercell, in the DFT code (128 atoms): 129 s on 32 vCPUs (AMD EPYC).", "RPBE relaxation and search for lower states, in the DFT code (128 atoms): 849 s on 32 vCPUs (Intel Xeon)."]}